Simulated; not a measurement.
{"formula": "La2ZrS5", "space_group": "Pnma", "property": "relaxed structure and ground state", "method": {"name": "PBEsol", "program": "dft", "in_general": "The crystal is relaxed with density functional theory in a plane-wave PAW code, using PBEsol, a GGA functional, with spin. DFT starts from a learned potential's guess (PET-MAD or PET-OMat) where that lies near the starting structure, and from the starting structure too where the guess goes far. A few collinear magnetic orders are tried wherever a moment survives, and the relaxation keeps the starting symmetry unless such an order lowers it. All this is at 0 K, for perfectly ordered crystals, without zero-point energy, spin–orbit coupling, a Hubbard U or long-range dispersion forces."}, "values": {"volume_Å3_per_atom": 21.11, "density_g_per_cm3": 5.21, "formation_energy_eV_per_atom": -2.07, "band_gap_eV": 0.98, "least_direct_gap_eV": 0.98, "magnetic_order": "none"}, "structure": {"cell": {"a": 11.299, "b": 8.186, "c": 7.303}, "sites": [["La", "8d", 0.1706, 0.0021, 0.0636], ["Zr", "4c", 0.0113, 0.25, 0.5736], ["S", "4c", 0.0044, 0.25, 0.9422], ["S", "4c", 0.1953, 0.25, 0.362], ["S", "4c", 0.2904, 0.25, 0.8435], ["S", "8d", 0.0708, 0.536, 0.6807]], "relaxed_in": "PBEsol", "starting_structure": "a measured one from the Crystallography Open Database", "before_relaxation": {"space_group": "Pnma", "cell": {"a": 11.478, "b": 8.201, "c": 7.38}, "sites": [["La", "8d", 0.1712, 0.0018, 0.0584], ["Zr", "4c", 0.01, 0.25, 0.5709], ["S", "4c", 0.0044, 0.25, 0.9423], ["S", "4c", 0.1931, 0.25, 0.3594], ["S", "4c", 0.2915, 0.25, 0.84], ["S", "8d", 0.0736, 0.5347, 0.6777]]}}, "measured": ["Measured at 100 K: a = 11.478 Å, b = 8.201 Å and c = 7.380 Å (Raw and Ibers, Acta Crystallographica E, 2011; COD 2232987). The relaxed volume is 2.8% smaller. In the measured cell, the relaxed fractional coordinates put every atom within 0.04 Å of its measured place."], "notes_on_the_results": {"notes": ["Relaxed La₂ZrS₅: space group Pnma, 32 atoms in the primitive cell, 21.11 Å³ per atom, 5.21 g/cm³", "Neighbours: La has 9 S at 2.86 to 3.32 Å. Zr has 7 S at 2.56 to 2.72 Å. S1 has 1 Zr at 2.69 Å and 4 La (2 at 2.86 and 2 at 2.90 Å). S2 has 1 Zr at 2.59 Å and 4 La (2 at 2.95 and 2 at 2.99 Å). S3 has 1 Zr at 2.57 Å and 4 La (2 at 2.92 and 2 at 2.94 Å). S4 has 2 Zr at 2.56 and 2.72 Å (107° apart) and 3 La (1 at 3.03, 1 at 3.06 and 1 at 3.32 Å). The shortest La–Zr distance is 3.94 Å and La–La 3.96 Å.", "Formation energy: −2.070 eV per atom, from double hcp La (space group P6_3/mmc), hcp Zr (space group P6_3/mmc) and orthorhombic S₈ (space group Fddd).", "Magnetism: no moments survive from a start with parallel spins.", "Band gap (PBEsol): 0.98 eV, direct, at Γ."]}, "run_times": {"this_calculation": ["The learned potential PET-MAD, first guess at the structure, which DFT may not use (32 atoms): 15 s on 4 vCPUs (AMD EPYC).", "PBEsol single point, 2 runs (32 atoms): 34 s (64 k-points) and 54 s (18 k-points, spin-polarised) on 4 vCPUs (AMD EPYC).", "PBEsol single point (32 atoms, 72 k-points): 8 s on 16 vCPUs (AMD EPYC).", "PBEsol relaxation (32 atoms, 36 k-points, 6 steps): 27 s on 16 vCPUs (Intel Xeon).", "PBEsol single point with band energies (32 atoms, 36 k-points, bands at 72 k-points): 49 s on 16 vCPUs (Intel Xeon).", "PBEsol single point with band energies (32 atoms, 36 k-points, bands at 4 k-points): 22 s on 4 vCPUs (AMD EPYC).", "Together these used 31 vCPU-minutes."]}}